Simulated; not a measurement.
{"material": "amorphous SiO₂/largely crystalline HfO₂ with an oxide layer of 75% Nd and 25% Sm", "family": "dipole layers between amorphous silica and largely crystalline hafnia", "design": {"dopant": "Sm", "codopant": "Nd", "share": 75}, "added_cations_1e14_per_cm2": {"Nd": 5.44, "Sm": 1.81}, "method": "Learned potentials made this structure. NEP89 quenched the two films, and PET-MAD relaxed them, and then, with every mass set to 25 u, melted the middle of the stack at 5000 K, held it at 3200 K for 4.5 ps, cooled it to 1400 K in 9 ps and then to 100 K, and relaxed it. r²SCAN in our DFT code at 500 eV (PAW, Γ point, dipole correction) then relaxed it for up to 12 steps, towards 0.12 eV/Å. Atoms tagged 0 stayed where the potentials put them, and those tagged 2 moved as one body. The undoped stacks' and crystalline oxides' values were calculated beforehand in our DFT code, with the same PAW files. A threshold shift is the vacuum step of a blank, which is the same stack with a layer of HfO₂, less this stack's. The learned potential is poor for open 4f shells, so it melted La in place of Nd, and only the DFT relaxation tells the two apart. There Nd is trivalent, with its 4f electrons held in the core, so their levels are left out of the gap. The learned potential is poor for open 4f shells, so it melted Y in place of Sm, and only the DFT relaxation tells the two apart. There Sm is trivalent, with its 4f electrons held in the core, so their levels are left out of the gap.", "check_against_measurements": "This method missed its check: for six elements, differences between mean shifts were 0.32 V off, where 0.25 was allowed and predicting no change gives 0.44. That supports a large change's direction, and not its size. The other quantities are unchecked. No measured shift was compared for Nd. No measured shift was compared for Sm.", "limits": "There is no silicon channel, gate metal or fixed charge, and the layer was put at the interface by hand. The potentials have no explicit long-range electrostatics. PET-MAD's energies favour large dipoles more than r²SCAN's do, so it probably exaggerates differences between layers. The slab's free faces can set its gap. The melt's height is fixed by an assumed volume for each oxide, which the added thickness mostly repeats.", "note": "This is one small glass. Its step scatters from glass to glass by 0.6 to 1.2 V, depending on the layer, so only the mean of many is a prediction. A state's shares are as our DFT code divides it among the atoms, and another division would give other shares.", "caution": "Some of these results are doubtful; see the notes after them.", "zero_of_the_shifts": "The blank only adds HfO₂ to HfO₂, which should shift nothing, yet its vacuum step lies 0.26 ± 0.05 V from that of the stack with no layer, for an unknown cause. So the zero of these shifts is unsure by about that much, and those from the blank were mostly more negative than the measured ones.", "threshold_shift_of_all_cells_V": {"mean": -0.48, "standard_error": 0.07, "cells": 128, "mean_from_the_stack_with_no_layer": -0.215}, "r2SCAN": {"vacuum_step_hafnia_less_silica_eV": -0.185, "slab_gap_eV": 4.046, "highest_filled_state_shares": {"O": 0.96, "Si": 0.0, "Hf": 0.04, "Nd": 0.0, "Sm": 0.0}, "lowest_empty_state_shares": {"O": 0.55, "Si": 0.05, "Hf": 0.25, "Nd": 0.11, "Sm": 0.04}, "threshold_shift_V": -0.589, "largest_force_left_eV_per_angstrom": 0.699, "dopants": {"Nd": {"effective_coordination_number": 5.54, "oxygen_bond_angstrom": 2.398, "share_of_its_oxygens_on_Si": 0.38, "share_of_its_oxygens_on_Hf": 0.65}, "Sm": {"effective_coordination_number": 5.44, "oxygen_bond_angstrom": 2.343, "share_of_its_oxygens_on_Si": 0.5, "share_of_its_oxygens_on_Hf": 0.58}}, "Si_O_Si_bridges": 41, "oxygens_on_one_Si": 14, "O_O_bonds": 0}, "structure_from_the_learned_potentials": {"cell_angstrom": [10.5, 10.5, 30.0], "elements": "O O O O O O Si O O O O Si O Si O O O O O O Si Si O O O Si O O Si Si O O Si O O O Si Si O O O Si O Si O Si O O O O O Si Si Si O O Si Si O Si O Si O Si O O O Si O O O Si O O O Hf O O O Hf Hf Hf O O O Hf Hf O O O O O O O O O O O Hf O O Hf O Hf O Hf O O Hf Hf O O Hf O O Hf Hf Hf O O O O O Hf Hf Hf O O O O O O Hf O O O Hf Hf O O Hf Hf O O O Nd O Nd O Nd O Nd O Nd Sm O O O Sm O O Nd O O", "tags": "10001101011011010100010001101011110100110100101110011000110110110010001012112222121121221212222111111221211221212112211222212111121221121112221211111111111111111111", "positions_angstrom": [[2.52, 3.28, 14.265], [0.661, 9.747, 8.425], [6.392, 0.08, 6.16], [7.056, 6.276, 8.05], [9.08, 0.92, 11.945], [6.588, 4.467, 10.011], [3.548, 4.322, 8.671], [3.69, 9.4, 12.686], [1.014, 5.761, 5.802], [2.09, 8.913, 10.659], [6.182, 7.677, 13.302], [2.032, 4.522, 6.101], [3.219, 6.999, 11.822], [6.386, 9.223, 10.167], [0.21, 8.219, 6.307], [8.542, 1.987, 9.666], [8.786, 9.761, 7.15], [3.45, 5.4, 9.855], [6.623, 9.384, 8.574], [3.448, 2.837, 9.319], [7.683, 5.137, 8.98], [3.551, 8.548, 11.355], [4.848, 4.446, 7.702], [6.923, 8.059, 6.224], [3.56, 4.6, 5.449], [10.158, 6.691, 9.757], [5.235, 4.09, 12.595], [0.083, 6.417, 8.213], [1.597, 10.139, 9.67], [8.781, 2.547, 8.174], [7.169, 7.994, 10.88], [2.312, 4.526, 12.104], [5.626, 1.734, 17.029], [4.022, 8.091, 15.061], [0.452, 0.403, 6.046], [0.693, 2.476, 12.506], [10.4, 6.648, 6.603], [6.131, 1.59, 6.727], [0.937, 6.161, 10.713], [7.305, 5.559, 12.255], [1.228, 3.154, 5.652], [1.369, 3.776, 13.222], [7.602, 1.926, 7.286], [0.953, 1.858, 6.613], [1.054, 8.204, 14.51], [5.069, 4.354, 6.096], [8.836, 5.76, 9.969], [4.805, 8.837, 10.397], [7.155, 2.678, 11.804], [2.431, 1.623, 7.222], [10.278, 2.245, 7.667], [0.199, 1.039, 11.995], [7.863, 1.428, 11.021], [3.51, 1.493, 8.414], [5.62, 2.829, 5.775], [5.017, 1.381, 7.881], [7.377, 7.217, 12.314], [6.547, 4.224, 11.652], [8.871, 6.285, 6.117], [2.459, 5.736, 11.08], [0.823, 0.767, 10.518], [7.275, 6.494, 6.458], [8.82, 3.875, 16.23], [4.065, 9.517, 14.297], [2.263, 4.556, 7.713], [8.531, 4.134, 8.042], [6.8, 0.194, 10.816], [10.399, 9.663, 6.979], [6.222, 5.468, 5.703], [3.064, 0.186, 9.224], [9.942, 8.134, 10.371], [7.186, 9.444, 7.039], [7.861, 3.833, 20.132], [4.007, 10.206, 24.539], [3.873, 6.734, 20.786], [9.324, 5.345, 20.426], [9.244, 2.56, 22.537], [7.503, 7.766, 24.493], [7.509, 10.209, 24.542], [5.754, 3.807, 24.121], [5.882, 2.92, 20.417], [7.506, 1.149, 23.016], [5.658, 5.558, 19.334], [6.788, 6.158, 15.6], [4.005, 2.513, 24.488], [0.578, 10.417, 18.683], [4.01, 6.393, 23.015], [9.256, 0.029, 22.728], [2.394, 6.952, 18.697], [4.004, 4.956, 24.547], [9.276, 5.89, 18.576], [2.25, 2.553, 22.536], [0.51, 4.953, 24.551], [9.251, 7.807, 22.536], [5.758, 0.03, 22.724], [0.099, 3.725, 20.494], [0.496, 1.18, 20.858], [5.488, 10.306, 14.334], [2.023, 2.794, 20.308], [7.66, 6.504, 20.957], [3.98, 3.778, 20.405], [5.759, 9.058, 24.114], [5.752, 2.557, 22.533], [3.646, 5.373, 19.022], [7.504, 4.958, 24.551], [9.073, 7.952, 18.155], [9.311, 10.308, 14.98], [0.5, 2.511, 24.492], [9.253, 3.808, 24.126], [5.934, 7.37, 20.254], [5.758, 5.278, 22.732], [9.298, 7.217, 16.257], [7.506, 6.396, 23.021], [1.393, 9.537, 17.017], [0.061, 8.552, 19.473], [2.26, 9.055, 24.114], [0.51, 6.39, 23.019], [9.207, 2.187, 20.392], [4.264, 1.342, 20.785], [2.266, 7.802, 22.529], [7.499, 2.515, 24.494], [4.013, 7.764, 24.487], [9.258, 5.281, 22.739], [1.877, 7.769, 20.401], [4.006, 1.144, 23.014], [9.842, 5.359, 15.489], [0.512, 6.387, 20.95], [7.162, 7.666, 18.521], [4.55, 0.638, 17.518], [0.515, 7.761, 24.486], [2.273, 9.631, 19.803], [2.258, 5.275, 22.729], [9.257, 9.06, 24.119], [9.257, 9.872, 17.651], [9.787, 1.644, 18.583], [0.508, 10.202, 24.545], [0.881, 10.202, 15.109], [3.952, 0.071, 19.32], [0.691, 10.329, 12.933], [2.254, 0.027, 22.725], [0.505, 1.143, 23.018], [2.256, 3.807, 24.122], [5.949, 2.698, 18.357], [5.759, 7.806, 22.529], [7.356, 1.422, 20.857], [7.545, 8.934, 15.079], [2.182, 1.461, 18.78], [2.316, 3.06, 16.705], [0.695, 1.558, 15.965], [7.086, 5.136, 17.591], [2.092, 4.102, 18.783], [2.165, 7.279, 16.421], [0.187, 4.76, 13.732], [5.04, 5.945, 14.443], [0.272, 8.193, 12.434], [2.96, 0.163, 14.728], [3.976, 5.421, 17.008], [4.862, 2.678, 15.888], [9.044, 1.541, 16.51], [1.06, 5.178, 16.287], [8.735, 7.699, 13.081], [4.515, 1.988, 13.771], [6.943, 1.081, 16.401], [5.135, 9.099, 19.751]]}, "structure_after_r2SCAN": {"cell_angstrom": [10.5, 10.5, 30.0], "elements": "O O O O O O Si O O O O Si O Si O O O O O O Si Si O O O Si O O Si Si O O Si O O O Si Si O O O Si O Si O Si O O O O O Si Si Si O O Si Si O Si O Si O Si O O O Si O O O Si O O O Hf O O O Hf Hf Hf O O O Hf Hf O O O O O O O O O O O Hf O O Hf O Hf O Hf O O Hf Hf O O Hf O O Hf Hf Hf O O O O O Hf Hf Hf O O O O O O Hf O O O Hf Hf O O Hf Hf O O O Nd O Nd O Nd O Nd O Nd Sm O O O Sm O O Nd O O", "tags": "10001101011011010100010001101011110100110100101110011000110110110010001012112222121121221212222111111221211221212112211222212111121221121112221211111111111111111111", "positions_angstrom": [[2.554, 3.417, 14.185], [0.661, 9.747, 8.425], [6.392, 0.08, 6.16], [7.056, 6.276, 8.05], [9.112, 0.971, 11.936], [6.586, 4.483, 10.036], [3.548, 4.322, 8.671], [3.694, 9.48, 12.594], [1.014, 5.761, 5.802], [2.104, 8.912, 10.61], [6.166, 7.612, 13.169], [2.032, 4.522, 6.101], [3.201, 7.029, 11.8], [6.431, 9.185, 10.17], [0.21, 8.219, 6.307], [8.528, 1.982, 9.656], [8.786, 9.761, 7.15], [3.49, 5.474, 9.782], [6.623, 9.384, 8.574], [3.448, 2.837, 9.319], [7.683, 5.137, 8.98], [3.576, 8.568, 11.311], [4.848, 4.446, 7.702], [6.923, 8.059, 6.224], [3.56, 4.6, 5.449], [10.151, 6.7, 9.743], [5.31, 4.156, 12.704], [0.083, 6.417, 8.213], [1.596, 10.154, 9.662], [8.781, 2.547, 8.174], [7.236, 7.945, 10.838], [2.381, 4.484, 11.922], [5.618, 2.369, 16.916], [4.034, 8.225, 14.925], [0.452, 0.403, 6.046], [0.667, 2.58, 12.464], [10.4, 6.648, 6.603], [6.131, 1.59, 6.727], [0.964, 6.196, 10.656], [7.455, 5.497, 12.226], [1.228, 3.154, 5.652], [1.438, 3.876, 13.109], [7.602, 1.926, 7.286], [0.953, 1.858, 6.613], [0.934, 8.275, 14.551], [5.069, 4.354, 6.096], [8.851, 5.75, 9.954], [4.848, 8.79, 10.362], [7.12, 2.645, 11.796], [2.431, 1.623, 7.222], [10.278, 2.245, 7.667], [0.228, 1.116, 11.965], [7.866, 1.42, 11.021], [3.51, 1.493, 8.414], [5.62, 2.829, 5.775], [5.017, 1.381, 7.881], [7.414, 7.138, 12.266], [6.58, 4.214, 11.694], [8.871, 6.285, 6.117], [2.488, 5.769, 11.01], [0.837, 0.812, 10.484], [7.275, 6.494, 6.458], [8.982, 4.427, 16.012], [4.107, 9.664, 14.177], [2.263, 4.556, 7.713], [8.531, 4.134, 8.042], [6.86, 0.141, 10.826], [10.399, 9.663, 6.979], [6.222, 5.468, 5.703], [3.064, 0.186, 9.224], [9.918, 8.152, 10.318], [7.186, 9.444, 7.039], [8.1, 4.297, 19.914], [4.21, 10.626, 24.35], [4.087, 7.106, 20.612], [9.574, 5.781, 20.296], [9.446, 2.979, 22.348], [7.706, 8.186, 24.304], [7.712, 10.628, 24.352], [5.957, 4.227, 23.932], [6.134, 3.443, 20.247], [7.709, 1.568, 22.827], [5.859, 5.922, 19.129], [6.732, 6.6, 15.623], [4.208, 2.933, 24.299], [0.743, 10.876, 18.563], [4.212, 6.813, 22.826], [9.459, 0.449, 22.538], [2.568, 7.339, 18.58], [4.207, 5.376, 24.358], [9.563, 6.412, 18.482], [2.452, 2.973, 22.347], [0.712, 5.373, 24.362], [9.454, 8.227, 22.346], [5.961, 0.45, 22.535], [0.33, 4.139, 20.347], [0.686, 1.569, 20.625], [5.578, 10.354, 14.242], [2.27, 3.183, 20.1], [7.849, 6.887, 20.777], [4.19, 4.182, 20.198], [5.962, 9.478, 23.924], [5.955, 2.976, 22.344], [3.837, 5.776, 18.808], [7.707, 5.378, 24.362], [9.24, 8.459, 18.037], [9.251, 10.459, 14.97], [0.702, 2.931, 24.302], [9.456, 4.228, 23.936], [6.112, 7.74, 20.091], [5.961, 5.697, 22.542], [9.184, 7.572, 16.173], [7.709, 6.816, 22.832], [1.374, 9.779, 16.923], [0.24, 9.016, 19.376], [2.463, 9.475, 23.925], [0.713, 6.81, 22.83], [9.426, 2.636, 20.178], [4.404, 1.764, 20.611], [2.468, 8.222, 22.34], [7.702, 2.935, 24.305], [4.216, 8.184, 24.298], [9.46, 5.701, 22.55], [2.073, 8.229, 20.233], [4.209, 1.564, 22.824], [9.985, 5.866, 15.213], [0.738, 6.818, 20.78], [7.352, 8.073, 18.388], [5.035, 0.954, 17.438], [0.718, 8.181, 24.296], [2.476, 10.068, 19.592], [2.461, 5.695, 22.54], [9.46, 9.48, 23.93], [9.314, 10.414, 17.701], [10.02, 2.206, 18.345], [0.71, 10.622, 24.355], [0.796, 10.372, 15.046], [4.18, 0.477, 19.164], [0.746, 10.409, 12.895], [2.457, 0.447, 22.536], [0.708, 1.563, 22.829], [2.458, 4.227, 23.932], [6.221, 3.25, 18.153], [5.962, 8.226, 22.34], [7.552, 1.907, 20.648], [7.533, 8.76, 14.862], [2.399, 1.87, 18.512], [2.066, 3.472, 16.542], [0.649, 1.769, 15.762], [7.512, 5.672, 17.519], [2.278, 4.503, 18.615], [2.287, 7.611, 16.352], [0.353, 5.005, 13.537], [4.966, 6.057, 14.553], [0.399, 8.161, 12.384], [3.036, 0.295, 14.664], [4.023, 5.934, 16.781], [4.423, 3.141, 16.076], [8.97, 1.858, 16.323], [1.143, 5.621, 16.114], [8.754, 7.624, 13.109], [4.731, 2.149, 14.04], [6.719, 2.16, 15.723], [5.275, 9.456, 19.607]]}, "notes_on_the_results": {"known_limit": "Where our DFT code holds a lanthanide's 4f shell in the core, it uses pslibrary's PAW files with an added f projector. That projector was set by agreement with VASP, so a repeat in VASP isn't wholly independent. "}, "run_times": ["melt and quench of 2 cells with the learned potential PET-MAD, 64 runs (164 atoms): 2,916 to 4,838 s each on 4 vCPUs (AMD EPYC, Intel Xeon).", "r²SCAN relaxation in our DFT code, 128 runs (164 atoms): 154 to 1,115 s each on 16 vCPUs (AMD EPYC, Intel Xeon).", "HSE06 single point in our DFT code, 4 runs (164 atoms): 474 to 1,267 s each on 16 vCPUs (AMD EPYC, Intel Xeon)."]}